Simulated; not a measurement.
{"reaction": "[Nb(OEt)5]2 → 2 Nb(OEt)5", "what": "Splitting the dimer of pentaethoxoniobium, in the gas", "ligands": {"OEt": "ethoxo"}, "about": "Each species is calculated as one uncharged molecule in vacuum, in its lowest form found, whatever its form in a real solid, liquid or vapour. Molecules are chosen to fill series, and some have never been made.", "series": ["Splitting the dimer of M(OEt)5, in the gas", "Splitting the dimer of NbZ5, in the gas"], "method": {"program": "The DFT code, in Gaussian basis sets, with all electrons and scalar relativity (X2C).", "structures": "Shapes, conformers and spins were searched with the learned potential OrbMol-v2. The lowest few of each spin were then relaxed in PBE0-D3(BJ), which also gave the harmonic vibrations. That used x2c-TZVPPall on C and H, and the energies' basis on other atoms.", "energies": "Single points on those structures, each with a search for lower electronic states, in x2c-TZVPPall (quadruple zeta from K on) with added diffuse functions, and with no counterpoise correction. Open shells are unrestricted, and so is a singlet where that lowers it. Each species has the spin that is lowest in ωB97M-V, which is the main method. ωB97M(2) is a double hybrid.", "thermal_terms": "An ideal gas at 1 bar, of rigid rotors with PBE0-D3(BJ)'s unscaled harmonic vibrations. The entropy of modes under about 100 cm⁻¹ is damped by Grimme's formula. Only one conformer counts, so entropies and free energies of floppy molecules are rough. All the methods share these terms, and the spin–orbit shift.", "charges_and_bond_orders": "Intrinsic charges and spin populations come from the DFT code's own form of intrinsic atomic orbitals, and bond orders are Wiberg–Mayer indices in similar orbitals.", "spin_orbit_coupling": "Its shift is that of self-consistent two-component PBE0, in a triple-zeta basis with spin–orbit core potentials on heavy atoms. A light degenerate radical has its first-order lowering instead, and a free F, Cl or Br atom has its hydride's shift plus that lowering (an atom's from the DFT code's built-in PBE atom)."}, "check_against_measurements": "This reaction counts as unchecked, as the check had too few cases like it. On 20 measured enthalpies of splitting dimers (halides of Li, Na, K, Al, Ga, In, Sn and Fe, and Al2Me6), ωB97M-V is off by a mean of 5 kJ/mol (3.1%), and passes the marks that were set beforehand.", "check_of_the_search": "Of 139 random reactions that were searched again, with 2.5 times the effort and other random starts, 0 of 263 species and 2 of 32 saddles came out over 4 kJ/mol lower. The largest fall in a barrier was 41 kJ/mol (13%). The reaction enthalpies moved by a mean of 0.1 kJ/mol (0.04%). That leaves out 1 whose repeat hadn't ended.", "products_less_reactants": {"enthalpy_at_298_K_kJ_per_mol": {"ωB97M-V": 157.2, "PBE0-D3(BJ)": 134.8, "r²SCAN-D4": 135.5, "ωB97M(2)": 158.3}, "agreement": "The 4 values agree on its sign. They span 24 kJ/mol, or 15% of ωB97M-V's.", "its_parts_kJ_per_mol": {"ωB97M-V electronic energy": 164.3, "spin–orbit shift": -0.1, "PBE0-D3(BJ) zero-point energy": -8.5, "heating to 298 K": 1.5}, "PBE0-D3(BJ)_entropy_at_298_K_J_per_mol_K": 254, "ωB97M-V_Gibbs_energy_at_1_bar_kJ_per_mol": {"298 K": 81, "500 K": 31, "700 K": -18}, "D3(BJ)_dispersion's_part_of_PBE0's_value_kJ_per_mol": 75.2}, "ceilings_on_the_rate": {"method": "A rough ceiling, as no path was searched: the equilibrium constant, times the rate at which the two products would rejoin if every collision of hard spheres 5 Å across did so, and at most kT/h. A barrier to rejoining, a change of spin or the need to line up makes the real rate lower, perhaps by powers of ten. It's the forward rate alone, in the high-pressure limit, so a small molecule at a reactor's pressure can be far slower, and a surface far faster. The rates aren't checked against measurements, and an error of 10 kJ/mol changes one 8-fold at 300 °C. The methods share their entropies, whose error can be tenfold too, and isn't in the spread.", "200 °C": {"log10_of_the_rate_per_s": {"ωB97M-V": 5.0, "PBE0-D3(BJ)": 7.5, "r²SCAN-D4": 7.4, "ωB97M(2)": 4.9}, "spread_across_methods_in_powers_of_ten": 2.6, "in_ωB97M-V": {"set_by": "the products' parting", "ΔH_kJ_per_mol": 155, "log10_of_the_prefactor_of_exp(−ΔH/RT)_per_s": 22.1}}, "300 °C": {"log10_of_the_rate_per_s": {"ωB97M-V": 7.9, "PBE0-D3(BJ)": 10.0, "r²SCAN-D4": 9.9, "ωB97M(2)": 7.8}, "spread_across_methods_in_powers_of_ten": 2.1, "in_ωB97M-V": {"set_by": "the products' parting", "ΔH_kJ_per_mol": 153, "log10_of_the_prefactor_of_exp(−ΔH/RT)_per_s": 21.9}}, "400 °C": {"log10_of_the_rate_per_s": {"ωB97M-V": 10.0, "PBE0-D3(BJ)": 11.7, "r²SCAN-D4": 11.7, "ωB97M(2)": 9.9}, "spread_across_methods_in_powers_of_ten": 1.8, "in_ωB97M-V": {"set_by": "the products' parting", "ΔH_kJ_per_mol": 152, "log10_of_the_prefactor_of_exp(−ΔH/RT)_per_s": 21.7}}}, "species": [{"species": "[Nb(OEt)5]2", "name": "pentaethoxoniobium dimer", "formula": "C20H50Nb2O10", "spin": "singlet", "starts_relaxed": {"by the learned potential": 128, "by DFT, until clearly higher": 3}, "in_PBE0-D3(BJ)": {"bonds_to_the_centre": [{"ligand": "OEt", "count": 3, "distances_Å": {"Nb–O": 1.892}, "bond_order": 0.95, "relaxed_force_constant_N_per_m": 339, "ligand's_intrinsic_charge_e": -0.33}, {"ligand": "OEt", "count": 3, "distances_Å": {"Nb–O": 1.906}, "bond_order": 0.9, "relaxed_force_constant_N_per_m": 284, "ligand's_intrinsic_charge_e": -0.35}, {"ligand": "OEt", "count": 1, "binds": "bridging", "distances_Å": {"Nb–O": [2.119, 2.133]}, "sum_of_those_bonds'_orders": 0.85, "ligand's_intrinsic_charge_e": -0.41}, {"ligand": "OEt", "count": 2, "distances_Å": {"Nb–O": 1.92}, "bond_order": 0.88, "relaxed_force_constant_N_per_m": 257, "ligand's_intrinsic_charge_e": -0.37}, {"ligand": "OEt", "count": 1, "binds": "bridging", "distances_Å": {"Nb–O": [2.118, 2.162]}, "sum_of_those_bonds'_orders": 0.83, "ligand's_intrinsic_charge_e": -0.42}], "angles_degrees": {"O–Nb–O": [70, 84, 88, 90, 91, 92, 93, 97, 105, 161, 163, 172]}, "distance_between_the_centres_Å": 3.47, "bond_order_between_the_centres": 0.0, "centre's_charge_e": {"intrinsic": 1.79, "Bader": 2.91}, "dipole_moment_D": 0.72, "highest_filled_level_eV": -7.14, "orbital_gap_eV": 6.18, "zero_point_energy_kJ_per_mol": 1855.9, "entropy_at_298_K_J_per_mol_K": 1108, "strongest_harmonic_infrared_bands_[cm⁻¹,km/mol]": [[1145, 440], [1154, 451], [1169, 735], [1176, 593], [3049, 360]], "atoms_Å": "Nb 0.000 0.000 0.000; C 0.188 -4.146 -0.575; C 1.124 -2.962 -0.461; O 0.418 -1.765 -0.539; H -0.362 -4.113 -1.517; H 0.752 -5.080 -0.535; H -0.532 -4.142 0.244; H 1.866 -2.997 -1.269; H 1.661 -2.996 0.493; C -0.282 4.125 1.105; C 0.544 2.858 1.135; O -0.193 1.770 0.680; H -1.162 4.028 1.743; H -0.618 4.338 0.089; H 0.307 4.974 1.459; H 0.892 2.651 2.155; H 1.433 2.975 0.500; C -2.252 1.953 -2.343; C -2.600 1.129 -1.124; O -1.646 0.122 -0.916; H -1.282 2.434 -2.206; H -2.202 1.324 -3.233; H -3.005 2.727 -2.507; H -3.579 0.654 -1.246; H -2.642 1.772 -0.237; C 1.415 -0.186 -3.449; C 2.159 0.131 -2.170; O 1.305 0.690 -1.212; H 0.953 0.716 -3.855; H 2.098 -0.592 -4.199; H 0.629 -0.918 -3.258; H 2.965 0.846 -2.369; H 2.622 -0.779 -1.772; C -3.309 -1.169 2.055; C -2.008 -1.777 1.591; O -0.943 -0.845 1.716; H -3.253 -0.899 3.110; H -3.541 -0.273 1.478; H -4.126 -1.884 1.926; H -1.772 -2.667 2.180; H -2.082 -2.082 0.544; Nb 0.450 -0.939 3.310; C -1.184 2.813 4.646; C -1.367 1.569 3.804; O -0.206 0.800 3.791; H -0.948 2.548 5.678; H -2.095 3.416 4.644; H -0.368 3.424 4.256; H -2.203 0.975 4.195; H -1.624 1.833 2.772; C 1.627 -4.522 4.290; C 0.583 -4.051 3.300; O 0.851 -2.752 2.878; H 2.622 -4.493 3.844; H 1.628 -3.877 5.170; H 1.418 -5.546 4.609; H 0.560 -4.714 2.427; H -0.410 -4.074 3.767; C 2.219 0.261 6.576; C 2.515 0.455 5.105; O 1.992 -0.602 4.350; H 2.626 -0.688 6.930; H 1.141 0.261 6.747; H 2.661 1.069 7.162; H 2.075 1.398 4.759; H 3.597 0.500 4.937; C -1.082 -2.187 6.873; C -1.483 -1.310 5.707; O -0.801 -1.695 4.552; H -1.302 -3.234 6.657; H -1.622 -1.897 7.776; H -0.011 -2.097 7.066; H -2.562 -1.397 5.530; H -1.273 -0.258 5.939; C 3.778 -0.867 1.466; C 2.780 0.265 1.544; O 1.451 -0.225 1.586; H 3.625 -1.455 0.560; H 3.675 -1.527 2.328; H 4.796 -0.470 1.449; H 2.879 0.920 0.675; H 2.965 0.871 2.435"}}, {"species": "Nb(OEt)5", "name": "pentaethoxoniobium", "formula": "C10H25NbO5", "spin": "singlet", "starts_relaxed": {"by the learned potential": 56, "by DFT, until clearly higher": 2}, "in_PBE0-D3(BJ)": {"bonds_to_the_centre": [{"ligand": "OEt", "count": 3, "distances_Å": {"Nb–O": 1.913}, "bond_order": 0.89, "relaxed_force_constant_N_per_m": 302, "ligand's_intrinsic_charge_e": -0.38}, {"ligand": "OEt", "count": 2, "distances_Å": {"Nb–O": 1.888}, "bond_order": 0.94, "relaxed_force_constant_N_per_m": 356, "ligand's_intrinsic_charge_e": -0.35}], "angles_degrees": {"O–Nb–O": [85, 86, 89, 90, 93, 97, 119, 122, 171]}, "centre's_charge_e": {"intrinsic": 1.8, "Bader": 2.86}, "dipole_moment_D": 1.21, "highest_filled_level_eV": -7.56, "orbital_gap_eV": 6.63, "zero_point_energy_kJ_per_mol": 923.7, "entropy_at_298_K_J_per_mol_K": 681, "strongest_harmonic_infrared_bands_[cm⁻¹,km/mol]": [[596, 420], [1103, 307], [1138, 629], [1165, 757], [3126, 208]], "atoms_Å": "Nb 0.000 0.000 0.000; C -3.704 -0.780 -0.136; C -2.577 -1.250 -1.029; O -1.363 -1.303 -0.326; H -4.650 -0.770 -0.682; H -3.811 -1.440 0.727; H -3.509 0.230 0.230; H -2.788 -2.256 -1.406; H -2.476 -0.586 -1.895; C 1.273 -3.388 2.100; C 0.250 -2.276 2.166; O 0.613 -1.214 1.343; H 2.256 -3.027 2.408; H 1.351 -3.773 1.081; H 0.986 -4.212 2.757; H 0.151 -1.919 3.199; H -0.734 -2.645 1.847; C -1.316 0.999 3.433; C -0.020 1.344 2.736; O -0.182 1.348 1.343; H -2.100 1.707 3.158; H -1.647 -0.003 3.152; H -1.190 1.027 4.518; H 0.763 0.630 3.016; H 0.318 2.342 3.036; C 3.726 0.108 0.165; C 2.865 -0.723 -0.758; O 1.612 -0.120 -0.974; H 3.869 1.110 -0.241; H 3.258 0.192 1.147; H 4.706 -0.358 0.292; H 3.346 -0.840 -1.734; H 2.715 -1.723 -0.335; C -1.218 3.308 -2.276; C -1.732 2.304 -1.270; O -0.868 1.216 -1.168; H -1.902 4.156 -2.349; H -0.237 3.679 -1.976; H -1.125 2.852 -3.263; H -2.729 1.952 -1.565; H -1.825 2.767 -0.279"}}], "notes_on_the_results": {"remarks": ["The dimer is bridged by 2 OEt."]}, "run_times": ["search over shapes, conformers and spins, with the learned potential OrbMol-v2, 2 runs (41 to 82 atoms): 831 to 8,972 s each on 4 vCPUs (AMD EPYC).", "PBE0-D3(BJ) relaxations and vibrations, in the DFT code (82 atoms): 291 s on one H100.", "single points in four functionals, with PBE0's charges and bond orders, in the DFT code (82 atoms): 70 s on one H100.", "PBE0-D3(BJ) relaxations and vibrations, in the DFT code (41 atoms): 675 s on 16 vCPUs (AMD EPYC).", "single points in four functionals, with PBE0's charges and bond orders, in the DFT code (41 atoms): 357 s on 16 vCPUs (AMD EPYC).", "PBE0 single points without and with spin–orbit coupling, in the DFT code (82 atoms): 73 s on 32 vCPUs (AMD EPYC).", "PBE0 single points without and with spin–orbit coupling, in the DFT code (41 atoms): 29 s on 16 vCPUs (AMD EPYC)."]}